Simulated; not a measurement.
{"formula": "Sc3InAl2", "space_group": "P4/mmm", "property": "relaxed structure and formation energy", "method": {"name": "r²SCAN", "program": "dft", "known_error": "On alloys and other crystals with few anions or none in our tests, it missed measured formation enthalpies by 0.05 eV per atom and volumes by 1.5% on average. Its competing phases and elements may have used any of our builds. Put on one zero, their energies agreed within 0.13 meV per atom in nine of ten, but about one magnetic run in fifty ended in another state."}, "notes": ["A learned potential took the relaxation's first steps, and DFT finished it. No distortion of lower symmetry was looked for, except any that an order of spins or orbitals brings, so the crystal may be unstable against one.", "The hull is built from a list of measured and predicted phases of these elements, in the same method. Most of those were relaxed by a learned potential and then loosely by DFT, which in a few left the potential's cell as it was.", "In our tests the cohesive energies of 22 transition metals missed by 0.4 eV per atom on average, and a compound carries its elements' errors in proportion.", "The states at the Fermi level are averaged over about 0.1 eV.", "A label such as Sc1 counts that element's sites, in the structure's order.", "The formation energy is relative to hcp Sc (ferromagnetic in r²SCAN, unlike the real metal; the moments lower that metal by about 40 meV per Sc atom), tetragonal In and fcc Al.", "Our list of phases has no other structure of this formula, so none was compared."], "caution": "Some of these results are doubtful; see the notes after them.", "structure": {"cell": {"a": 3.093, "c": 12.734}, "sites": [["Sc", "1a", 0, 0, 0], ["Sc", "2g", 0, 0, 0.3205], ["In", "1d", 0.5, 0.5, 0.5], ["Al", "2h", 0.5, 0.5, 0.1616]], "relaxed_in": "r²SCAN", "before_relaxation": {"source": "a calculated one from the Alexandria database", "space_group": "P4/mmm", "cell": {"a": 3.237, "c": 11.688}, "sites": [["Sc", "1a", 0, 0, 0], ["Sc", "2g", 0, 0, 0.3207], ["In", "1d", 0.5, 0.5, 0.5], ["Al", "2h", 0.5, 0.5, 0.1609]]}}, "values": {"formation_energy_eV_per_atom": -0.496, "energy_above_hull_meV_per_atom": 8, "cohesive_energy_eV_per_atom": 4.11, "band_gap_eV": 0.0, "states_at_fermi_level_per_eV_per_atom": 0.49, "unenhanced_sommerfeld_coefficient_mJ_per_K2_per_mol_of_atoms": 1.16, "density_g_per_cm3": 4.14, "volume_Å3_per_atom": 20.31, "magnetic_order": "antiferromagnetic", "kind_of_order_is_decided_in_this_method": false, "net_moment_μB_per_formula_unit": 0.0, "dimensions_of_bonding": 3, "is_polar": false, "nearest_neighbours_Å": {"Sc–Al": 2.98, "In–In": 3.09}, "neighbours": {"Sc1": "8 Al at 3.00 Å and 4 Sc at 3.09 Å [cuboctahedron]", "Sc2": "4 Al at 2.98 Å, 4 Sc at 3.09 Å and 4 In at 3.16 Å [cuboctahedron]", "In": "4 In at 3.09 Å and 8 Sc at 3.16 Å [cuboctahedron]", "Al": "8 Sc (4 at 2.98 and 4 at 3.00 Å) and 4 Al at 3.09 Å [cuboctahedron]"}, "lowest_mixture_of_other_formulas": [{"formula": "ScAl2", "space_group": "Fd-3m", "share_of_atoms": 0.5, "formation_energy_eV_per_atom": -0.53, "structure_is_from": "the Materials Project"}, {"formula": "Sc2In", "space_group": "P6_3/mmc", "share_of_atoms": 0.5, "formation_energy_eV_per_atom": -0.477, "structure_is_from": "the Materials Project"}], "energy_above_that_mixture_meV_per_atom": 8}, "notes_on_the_results": {"notes": ["The magnetic order is undecided, since the lowest states are too close to rank with confidence. DFT often gives a metal weak moments that the real one lacks, so this one's may not be real."]}, "run_times": {"relaxation_and_ground_state": ["The learned potential PET-MAD, first guess at the structure, which DFT may not use (6 atoms): 11 s on 4 vCPUs (AMD EPYC).", "r²SCAN single point, 22 runs: from 6 s (6 atoms, 72 k-points, spin-polarised) to 22 s (12 atoms, 128 k-points, spin-polarised, light settings) on 4 vCPUs (AMD EPYC), summing to 4.4 min.", "r²SCAN single point (12 atoms, 392 k-points, spin-polarised): 10 s on 16 vCPUs (AMD EPYC).", "r²SCAN relaxation, 4 runs (spin-polarised): from 10 s (6 atoms, 288 k-points, 6 steps) to 15 s (12 atoms, 392 k-points, 4 steps) on 16 vCPUs (AMD EPYC), summing to 49 s.", "r²SCAN single point with band energies (12 atoms, 392 k-points, bands at 120 k-points, spin-polarised): 19 s on 16 vCPUs (AMD EPYC).", "Together these used 39 vCPU-minutes."]}}